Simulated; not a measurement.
{"formula": "RuP4", "space_group": "P2_1/c", "property": "electronic permittivity and Born charges", "method": {"name": "HSE06 perturbation theory, with the ions held, on the structure from r²SCAN", "program": "dft", "known_error": "In our tests of HSE06 on 19 crystals without moments, the electronic permittivity was typically 2% from the measured one, and at worst 35% too low."}, "notes": ["The indices and the reflectance, at normal incidence, hold well below the gap and above the vibrations, and the polarisability is by Clausius and Mossotti's relation. A single permittivity is a mean over directions, and the single index and the reflectance follow from the mean electronic permittivity. The principal indices are listed lowest first, and the birefringence is their spread.", "Tensors have x along a and y in the plane of a and b, and a Born tensor is that of the atom at its site's listed position, with a row for each direction of the field. An element's sites are numbered in the structure's order.", "The structure's stability wasn't tested in HSE06."], "caution": "Some of these results are doubtful; see the notes after them.", "values": {"electronic_permittivity": 13.6, "refractive_index": 3.69, "principal_refractive_indices": [3.658, 3.68, 3.717], "birefringence": 0.059, "reflectance_below_the_gap": 0.328, "electronic_polarisability_Å3_per_formula_unit": 14.9, "electronic_permittivity_tensor": [[13.5, 0, 0.1], [0, 13.8, 0], [0.1, 0, 13.4]], "born_charges_e": [{"site": "Ru", "mean": -4.55, "tensor": [[-5.07, -0.18, 0.17], [-0.42, -4.5, -0.29], [-0.3, 0.39, -4.08]]}, {"site": "P1", "mean": 1.38, "tensor": [[1.43, -0.13, 0.04], [0.08, 1.21, 0.03], [0.27, 0.13, 1.51]]}, {"site": "P2", "mean": 0.89, "tensor": [[1.1, 0.17, -0.13], [0.4, 1.05, 0.11], [-0.12, 0.1, 0.53]]}]}, "structure": {"cell": {"a": 4.703, "b": 4.691, "c": 7.122, "beta": 99.49}, "sites": [["Ru", "2a", 0, 0, 0], ["P", "4e", 0.2151, 0.1911, 0.7485], ["P", "4e", 0.3797, 0.6493, 0.0888]], "relaxed_in": "r²SCAN", "starting_structure": "a calculated one from the Materials Project"}, "ground_state": {"method": "r²SCAN", "program": "dft", "energy_above_hull_meV_per_atom": 17, "magnetic_order": "none"}, "notes_on_the_results": {"notes": ["Where the gap without exact exchange is narrow or closed, as it is here, HSE06's electronic permittivity can be far off.", "The remaining notes are on the crystal's structure and ground state.", "The crystal lies 17 meV per atom above another structure of this formula, a measured one (COD 1534314) in space group P-1.", "At its size, the gap in r²SCAN is typically 20 to 40% too narrow, by our tests, and can be under half the real one."]}, "run_times": {"this_property": ["HSE06 single point (10 atoms, 48 k-points): 11 s on 16 vCPUs (AMD EPYC).", "HSE06 DFPT permittivity and Born charges with their ground state (10 atoms, 48 k-points, further k-points of its own for the field's response): 2.6 min on 16 vCPUs (AMD EPYC).", "Together these used 45 vCPU-minutes."]}}